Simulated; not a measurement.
{"formula": "Li4Sn3O8", "space_group": "R-3m", "property": "band gap", "method": {"name": "HSE06, without phonons or spin–orbit coupling, but for the values that name the coupling", "program": "dft", "known_error": "In our tests on crystals other than halides to which it gave 4 to 6 eV, HSE06 missed 14 measured band gaps by 0.4 eV on average, nearly always too narrow, and 28 edges of absorption by as much, either way."}, "notes": ["The change that spin–orbit coupling makes to the gap is from HSE06 made self-consistent with it."], "values": {"band_gap_eV": 4.43, "gap_type": "direct", "valence_top_at": "Γ", "conduction_bottom_at": "Γ", "least_direct_gap_eV": 4.43, "band_gap_with_spin_orbit_eV": 4.43, "least_direct_gap_with_spin_orbit_eV": 4.43}, "structure": {"cell": {"a": 6.171, "c": 15.474}, "sites": [["Li", "3a", 0, 0, 0], ["Li", "3b", 0, 0, 0.5], ["Li", "6c", 0, 0, 0.3602], ["Sn", "9d", 0.5, 0, 0.5], ["O", "6c", 0, 0, 0.2389], ["O", "18h", 0.1602, 0.8398, 0.0954]], "relaxed_in": "r²SCAN", "starting_structure": "a calculated one, made by putting other elements into a structure from the Materials Project or the Crystallography Open Database and relaxing it with the learned potential PET-OMat"}, "ground_state": {"method": "r²SCAN", "program": "dft", "energy_above_hull_meV_per_atom": 56, "band_gap_eV": 3.38, "band_gap_with_spin_orbit_eV": 3.38, "magnetic_order": "none"}, "run_times": {"this_property": ["HSE06 single point with band energies, 2 runs (15 atoms, 3×3×3 k-mesh): 10 s (bands at 1 k-point) and 11 s (bands at 4 k-points) on 16 vCPUs (AMD EPYC).", "HSE06+SOC single point with band energies (15 atoms, 3×3×3 k-mesh, bands at 1 k-point): 71 s on 16 vCPUs (AMD EPYC).", "Together these used 25 vCPU-minutes."]}}